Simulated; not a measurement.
{"formula": "C21H18O7", "space_group": "P1", "property": "band gap under pressure", "method": {"name": "r²SCAN+rVV10, from cells of slightly less and more volume with the shape and atoms relaxed, at 0 K", "program": "dft", "known_error": "In our tests of r²SCAN on nine mostly stiff crystals without moments, the gap's dE/d ln V was on average 1.0 eV from the measured one and its dE/dP 7 meV per GPa, though a soft crystal's error per GPa can be many times that."}, "notes": ["Its molecules, chains or layers are only weakly bound to one another, so the modulus, and any slope per GPa, is rough."], "caution": "Some of these results are doubtful; see the notes after them.", "structure": {"cell": {"a": 3.753, "b": 8.085, "c": 14.442, "alpha": 72.1, "beta": 85.26, "gamma": 84.18}, "sites": [["C", "1a", 0, 0, 0], ["C", "1a", 0.0504, 0.2601, 0.4508], ["C", "1a", 0.0446, 0.9755, 0.2118], ["C", "1a", 0.066, 0.9811, 0.3061], ["C", "1a", 0.1088, 0.1259, 0.0326], ["C", "1a", 0.1384, 0.1188, 0.1327], ["C", "1a", 0.1858, 0.1278, 0.3239], ["C", "1a", 0.2562, 0.265, 0.1499], ["C", "1a", 0.2799, 0.27, 0.2446], ["C", "1a", 0.3698, 0.5703, 0.6574], ["C", "1a", 0.3957, 0.7394, 0.5942], ["C", "1a", 0.472, 0.5254, 0.7525], ["C", "1a", 0.5249, 0.8644, 0.6267], ["C", "1a", 0.507, 0.5475, 0.1858], ["C", "1a", 0.6027, 0.6521, 0.7843], ["C", "1a", 0.6289, 0.8224, 0.7227], ["C", "1a", 0.7602, 0.9463, 0.7618], ["C", "1a", 0.8492, 0.7151, 0.9171], ["C", "1a", 0.8516, 0.8962, 0.8596], ["C", "1a", 0.8482, 0.7019, 0.3757], ["C", "1a", 0.964, 0.0295, 0.8972], ["H", "1a", 0.0451, 0.6367, 0.3356], ["H", "1a", -0.0404, 0.2028, 0.5266], ["H", "1a", 0.1769, 0.2471, 0.9785], ["H", "1a", 0.2651, 0.4718, 0.6326], ["H", "1a", 0.3075, 0.7755, 0.5207], ["H", "1a", 0.3257, 0.3744, 0.0881], ["H", "1a", 0.2881, 0.6084, 0.1382], ["H", "1a", 0.4503, 0.3954, 0.8023], ["H", "1a", 0.5458, 0.9956, 0.5785], ["H", "1a", 0.5979, 0.6416, 0.2167], ["H", "1a", 0.5979, 0.7356, 0.3381], ["H", "1a", 0.7258, 0.5019, 0.1432], ["H", "1a", 0.8232, 0.3231, 0.4069], ["H", "1a", 0.798, 0.6155, 0.4491], ["H", "1a", 0.8988, 0.1661, 0.7514], ["H", "1a", 0.9325, 0.8751, 0.0487], ["H", "1a", 1.2421, 0.3557, 0.4458], ["H", "1a", 0.9441, 0.8644, 0.1989], ["O", "1a", -0.0229, 0.8523, 0.3879], ["O", "1a", 0.2178, 0.119, 0.418], ["O", "1a", 0.3917, 0.4072, 0.2669], ["O", "1a", 0.7086, 0.6022, 0.8773], ["O", "1a", 0.7899, 0.105, 0.705], ["O", "1a", 0.9669, 0.6481, 0.9971], ["O", "1a", 1.0145, 0.1782, 0.8367]], "relaxed_in": "r²SCAN+rVV10", "starting_structure": "a measured one from the Crystallography Open Database"}, "values": {"gap_slope_with_pressure_meV_per_GPa": -54.5, "gap_slope_with_log_volume_eV": 0.63, "least_direct_gap_slope_with_log_volume_eV": 0.66, "hydrostatic_bulk_modulus_GPa": 11.5}, "ground_state": {"method": "r²SCAN+rVV10", "program": "dft", "energy_above_hull_meV_per_atom": 251, "band_gap_eV": 1.9, "magnetic_order": "none"}, "notes_on_the_results": {"notes": ["With 2% less and more volume (steps of 0.02 in ln V), and the shape and atoms relaxed, the pressure changes by +0.25 and −0.21 GPa, which is a bulk modulus of 11.5 GPa. Each 1% of volume changes a by 0.50%, b by 0.35% and c by 0.15%, and the angles too.", "The r²SCAN+rVV10 gap changes by −13 meV when squeezed and by +12 meV when stretched, so dE/d ln V is 0.63 eV and dE/dP is −54.5 meV per GPa.", "The least direct gap changes by −13 meV when squeezed and by +13 meV when stretched, so its dE/d ln V is 0.66 eV and its dE/dP is −57.1 meV per GPa.", "A slope of under 1 eV in the volume is within the method's error, so even its sign is unsure.", "The remaining notes are on the crystal's structure and ground state.", "Its volume ends 10% smaller and its cell's a ends 9% shorter than in the measured structure from which it began. The calculation leaves out thermal and zero-point expansion.", "In our tests on crystals of molecules, so narrow a gap in r²SCAN+rVV10 was typically 25 to 40% narrower than HSE06's, which may itself be too narrow."]}, "run_times": {"this_property": ["r²SCAN+rVV10 relaxation in a fixed cell, 11 runs (46 atoms, 112 k-points): from 40 s (1 step) to 3.0 min (10 steps) on 16 vCPUs (Intel Xeon), summing to 22 min.", "r²SCAN+rVV10 single point with band energies, 3 runs (46 atoms, 30 k-points, bands at 44 k-points): 13 to 29 s each on 16 vCPUs (Intel Xeon), summing to 61 s.", "Together these used 6.1 vCPU-hours."]}}